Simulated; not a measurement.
{"formula": "HfZr2Ni3PdAs4", "space_group": "Pm", "property": "plasma frequency and Fermi velocity", "method": {"name": "r²SCAN", "program": "The DFT code and BoltzTraP2 26.3.1", "known_error": "In our tests on 28 metals, its plasma frequencies missed the measured ones by 13% in the median and were mostly too high, most of all in the magnets Fe and FeSn, at 1.7 and 2.6 times the measured."}, "notes": ["BoltzTraP2 interpolated the bands from 819 irreducible k-points. The sums over the Fermi surface are at 300 K, without spin–orbit coupling. The plasma frequency is Drude's, unscreened. All electrons are taken to have one mean free path λ, which isn't calculated. Correlations that make electrons heavier are left out."], "caution": "Some of these results are doubtful; see the notes after them.", "values": {"plasma_frequency_eV": 1.0, "rms_fermi_velocity_1e5_m_per_s": 2.09, "resistivity_times_mean_free_path_1e-16_ohm_m2": 112, "lowest_plasma_frequency_eV": 0.74, "highest_plasma_frequency_eV": 1.13, "resistivity_times_mean_free_path_along_best_axis_1e-16_ohm_m2": 80.1, "resistivity_times_mean_free_path_along_worst_axis_1e-16_ohm_m2": 186}, "structure": {"cell": {"a": 6.493, "b": 3.846, "c": 7.269, "beta": 91.23}, "sites": [["Hf", "1a", 0, 0, 0], ["Zr", "1a", 0.4911, 0, 0.8564], ["Zr", "1b", 0.9419, 0.5, 0.3797], ["Ni", "1a", 0.0818, 0, 0.6333], ["Ni", "1a", 0.6177, 0, 0.2394], ["Ni", "1b", 0.8328, 0.5, 0.7472], ["Pd", "1b", 0.3198, 0.5, 0.1289], ["As", "1a", 0.2367, 0, 0.3338], ["As", "1a", 0.7075, 0, 0.5582], ["As", "1b", 0.2063, 0.5, 0.781], ["As", "1b", 0.7118, 0.5, 0.0594]], "relaxed_in": "r²SCAN", "starting_structure": "a calculated one from the Open Quantum Materials Database"}, "ground_state": {"method": "r²SCAN", "program": "dft", "energy_above_hull_meV_per_atom": 38, "magnetic_order": "none"}, "notes_on_the_results": {"notes": ["The plasma frequency is 1.13 eV along b, 1.07 at 6° from [10−1] and 0.74 at 13° from [101], with a root mean square of 1.00. On their own k-mesh, these sums have 0.14 states per eV and atom at the Fermi level.", "The resistivity times λ is 80.1 × 10⁻¹⁶ Ω m² along b, 112 at 6° from [10−1] and 186 at 13° from [101], with a harmonic mean of 112.", "In this method it has few carriers, whose number rests on a slight overlap of the bands, so these figures are only rough."]}, "run_times": {"this_property": ["r²SCAN single point with band energies, 5 runs (11 atoms, 240 k-points): from 24 s (bands at 124 k-points) to 57 s (bands at 819 k-points) on 16 vCPUs (AMD EPYC), summing to 3.3 min.", "BoltzTraP2, band interpolation and Boltzmann transport, 3 runs (11 atoms): from 3 s (4 bands, 312 irreducible k-points) to 5 s (5 bands, 819 irreducible k-points) on 4 vCPUs (AMD EPYC), summing to 12 s.", "Together these used 53 vCPU-minutes."]}}